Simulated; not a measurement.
{"formula": "Co4Ga3Al", "space_group": "P4/mmm", "property": "relaxed structure and formation energy", "method": {"name": "r²SCAN", "program": "dft", "known_error": "On magnetic metals in our tests, it missed measured formation enthalpies by 0.08 eV per atom and volumes by 2% on average. Its competing phases and elements may have used one too. Put on one zero, their energies agreed within 0.13 meV per atom in nine of ten, but about one magnetic run in fifty ended in another state."}, "notes": ["A learned potential took the relaxation's first steps, and DFT finished it. No distortion of lower symmetry was looked for, except any that an order of spins or orbitals brings, so the crystal may be unstable against one.", "The hull is built from a list of measured and predicted phases of these elements, in the same method. Most of those were relaxed by a learned potential and then loosely by DFT, which in a few left the potential's cell as it was.", "In our tests the cohesive energies of 22 transition metals missed by 0.4 eV per atom on average, and a compound carries its elements' errors in proportion.", "The states at the Fermi level are averaged over about 0.1 eV.", "A label such as Co1 counts that element's sites, in the structure's order.", "The formation energy is relative to ferromagnetic fcc Co (lower in r²SCAN than its usual form), α-Ga and fcc Al.", "Our list of phases has no other structure of this formula, so none was compared.", "r²SCAN puts the magnetic metals Cr, Fe and Co too low in energy beside many of their compounds, so one that has been made can seem unstable, most of all where that element is among its competing phases. In our tests, the formation energies of CoSb, Co₂P, Zr₂Co, HfCo₂, FeGe, FeSi and Cr₃Si lay about 0.1 to 0.2 eV per atom above measured ones, but those of Pt's alloys with Cr or Fe (CrPt₃, FePt, FePt₃ and Fe₃Pt) lay about as far below.", "r²SCAN can give a metal moments that are too large, or that the real one lacks, and can choose the wrong order."], "structure": {"cell": {"a": 2.872, "c": 11.195}, "sites": [["Co", "2g", 0, 0, 0.1257], ["Co", "2g", 0, 0, 0.3747], ["Ga", "1c", 0.5, 0.5, 0], ["Ga", "2h", 0.5, 0.5, 0.2513], ["Al", "1d", 0.5, 0.5, 0.5]], "relaxed_in": "r²SCAN", "before_relaxation": {"source": "a calculated one from the Alexandria database", "space_group": "P4/mmm", "cell": {"a": 2.876, "c": 11.478}, "sites": [["Co", "2g", 0, 0, 0.1257], ["Co", "2g", 0, 0, 0.3758], ["Ga", "1c", 0.5, 0.5, 0], ["Ga", "2h", 0.5, 0.5, 0.2517], ["Al", "1d", 0.5, 0.5, 0.5]]}}, "values": {"formation_energy_eV_per_atom": -0.277, "energy_above_hull_meV_per_atom": 0, "cohesive_energy_eV_per_atom": 4.15, "band_gap_eV": 0.0, "states_at_fermi_level_per_eV_per_atom": 0.3, "unenhanced_sommerfeld_coefficient_mJ_per_K2_per_mol_of_atoms": 0.7, "density_g_per_cm3": 8.48, "volume_Å3_per_atom": 11.54, "magnetic_order": "antiferromagnetic", "kind_of_order_is_decided_in_this_method": true, "net_moment_μB_per_formula_unit": 0.0, "dimensions_of_bonding": 3, "is_polar": false, "nearest_neighbours_Å": {"Co–Ga": 2.46, "Co–Al": 2.47}, "neighbours": {"Co1": "8 Ga at 2.47 Å and 6 Co (1 at 2.79, 1 at 2.81 and 4 at 2.87 Å)", "Co2": "4 Ga at 2.46 Å, 4 Al at 2.47 Å and 6 Co (1 at 2.79, 1 at 2.80 and 4 at 2.87 Å)", "Ga1": "8 Co at 2.47 Å and 6 Ga (2 at 2.81 and 4 at 2.87 Å)", "Ga2": "8 Co (4 at 2.46 and 4 at 2.47 Å), 1 Al at 2.78 Å and 5 Ga (1 at 2.81 and 4 at 2.87 Å)", "Al": "8 Co at 2.47 Å, 2 Ga at 2.78 Å and 4 Al at 2.87 Å"}, "lowest_mixture_of_other_formulas": [{"formula": "Co6Ga5Al", "space_group": "Cmmm", "share_of_atoms": 0.5, "formation_energy_eV_per_atom": -0.248, "structure_is_from": "Alexandria"}, {"formula": "Co3Ga2Al", "space_group": "P4/mmm", "share_of_atoms": 0.5, "formation_energy_eV_per_atom": -0.307, "structure_is_from": "OQMD"}], "energy_above_that_mixture_meV_per_atom": 0}, "notes_on_the_results": {"notes": ["The relaxed crystal is itself among the listed phases, one from Alexandria.", "Its electrons could fill whole bands, but these overlap the next by at least 1.51 eV."]}, "run_times": {"relaxation_and_ground_state": ["The learned potential PET-OMat, first guess at the structure, which DFT may not use (8 atoms): 7 s on 4 vCPUs (AMD EPYC).", "r²SCAN single point, 5 runs (spin-polarised): from 32 s (8 atoms, 484 k-points, light settings) to 89 s (16 atoms, 256 k-points, light settings) on 4 vCPUs (AMD EPYC), summing to 5.2 min.", "r²SCAN relaxation, 9 runs (spin-polarised): from 9 s (8 atoms, 392 k-points, 6 steps) to 29 s (16 atoms, 576 k-points, 5 steps) on 16 vCPUs (AMD EPYC), summing to 2.5 min.", "r²SCAN single point, 19 runs: from 6 s (8 atoms, 484 k-points, light settings) to 30 s (8 atoms, 1,152 k-points, spin-polarised) on 4 vCPUs (AMD EPYC), summing to 5.3 min.", "r²SCAN single point, 12 runs (16 atoms, spin-polarised): from 8 s (256 k-points, light settings) to 18 s (576 k-points) on 16 vCPUs (AMD EPYC), summing to 2.5 min.", "r²SCAN single point with band energies (8 atoms, 1,152 k-points, bands at 207 k-points, spin-polarised): 18 s on 16 vCPUs (AMD EPYC).", "Together these used 2.1 vCPU-hours."]}}